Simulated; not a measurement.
{"formula": "Mg2SnS", "space_group": "R-3m", "property": "plasma frequency and Fermi velocity", "method": {"name": "r²SCAN", "program": "The DFT code and BoltzTraP2 26.3.1", "known_error": "In our tests on 28 metals, its plasma frequencies missed the measured ones by 13% in the median and were mostly too high, most of all in the magnets Fe and FeSn, at 1.7 and 2.6 times the measured."}, "notes": ["BoltzTraP2 interpolated the bands from 598 irreducible k-points. The sums over the Fermi surface are at 300 K, without spin–orbit coupling. The plasma frequency is Drude's, unscreened. All electrons are taken to have one mean free path λ, which isn't calculated. Correlations that make electrons heavier are left out."], "structure": {"cell": {"a": 3.613, "c": 22.304}, "sites": [["Mg", "6c", 0, 0, 0.2343], ["Sn", "3a", 0, 0, 0], ["S", "3b", 0, 0, 0.5]], "relaxed_in": "r²SCAN", "starting_structure": "a calculated one from the Alexandria database"}, "values": {"plasma_frequency_eV": 5.62, "rms_fermi_velocity_1e5_m_per_s": 14.5, "resistivity_times_mean_free_path_1e-16_ohm_m2": 22.6, "lowest_plasma_frequency_eV": 0.43, "highest_plasma_frequency_eV": 6.87, "resistivity_times_mean_free_path_along_best_axis_1e-16_ohm_m2": 15.1, "resistivity_times_mean_free_path_along_worst_axis_1e-16_ohm_m2": null}, "ground_state": {"method": "r²SCAN", "program": "dft", "energy_above_hull_meV_per_atom": 80, "magnetic_order": "none"}, "notes_on_the_results": {"notes": ["The plasma frequency is 6.87 eV in the ab plane and 0.43 along c, with a root mean square of 5.62. On their own k-mesh, these sums have 0.12 states per eV and atom at the Fermi level.", "The resistivity times λ is 15.1 × 10⁻¹⁶ Ω m² in the ab plane and 3300 along c, with a harmonic mean of 22.6. A product of over 999 isn't given as a value, since it is only rough, and the k-mesh's noise can make it far too low."]}, "run_times": {"this_property": ["r²SCAN single point with band energies, 5 runs (4 atoms, 578 k-points): from 8 s (bands at 132 k-points) to 20 s (bands at 598 k-points) on 4 vCPUs (AMD EPYC), summing to 69 s.", "BoltzTraP2, band interpolation and Boltzmann transport, 3 runs (4 atoms, 2 bands): from 4 s (132 irreducible k-points) to 6 s (598 irreducible k-points) on 4 vCPUs (AMD EPYC), summing to 14 s.", "Together these used 5.5 vCPU-minutes."]}}